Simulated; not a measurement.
{"subject": "A step of wet etching: the Si–O bond of Si(OH)₃–OH, attacked in water by H₃PO₄ with H₃O⁺, with 3 further water molecules", "context": "The molecule can be a dissolved product of etching. The etchant is met in hot phosphoric acid. Clusters and etchants are crossed systematically, so this needn't be a workable etch, and one step's rate isn't a film's etch rate.", "cluster_smiles": "O[Si:1](O)(O)[OH:2]", "etchant_smiles": "[OH:3]P(O)(O)=O.[OH3+]", "numbered_atoms": "1 is the centre, 2 leaves it, and 3 or an atom like it attacks. Protons on N, O, S and halogens are free to move, so the names are of the starting forms.", "total_charge": 1, "method": {"search": "A learned potential (OrbMol-v2), with a correction for the solvent that we fitted to DFT, searched at random for the complexes, intermediates and saddles, with protons passing directly or by way of the other molecules. It kept only paths on which the named etchant breaks the named bond, though a water may bind the centre too, and which leave the cluster's other bonds whole. So an attack by another of the molecules, on another bond or on a capping group may be faster. Most of that search ran on a quicker network that we taught to copy the potential, which then refined the lowest. All structures are closed shells, so no path by way of radicals, or of the solid's own electrons and holes, was searched.", "structures_and_vibrations": "B3LYP-D4 in PySCF, in a C-PCM continuum of water with SMD's radii (but at least 2 Å for metals), then converged the lowest candidates, followed each saddle downhill to both its ends by relaxations in short steps, and gave the vibrations, by differences of its forces. Its basis is def2-SVP on H to F, and def2-TZVP on heavier atoms without the main groups' f functions, with diffuse functions on N, chalcogens and halogens. Every structure, vibration and energy here is from DFT or beyond. ", "energies": "Final energies are single points by PySCF, in the def2-TZVPD basis with density fitting, in SMD's continuum of water at 25 °C, with SMD18's radii for Br and I and at least 2 Å for each metal. Elements past Kr have def2's scalar-relativistic core potentials, and there is no other relativity, no spin–orbit coupling and no counterpoise correction. The second continuum is C-PCM, with 1.2 times the van der Waals radii (1.32 Å for H, and at least 2.4 Å for metals) and no surface tensions. The values in a vacuum are on the same structures. There most ions with two or more negative charges don't bind their last electrons, which only the basis holds in. CCSD(T) is a composite estimate of its basis limit in a vacuum, with ωB97M-V's solvation energy added: Hartree–Fock in quadruple zeta, MP2's correlation extrapolated from triple and quadruple zeta (both by PySCF), and Psi4's DLPNO-CCSD(T) less its local MP2 in triple zeta, with its normal cut-offs, but for a tight one on pairs and looser ones on triples. The bases are jun-cc-pV(n+d)Z for H, B to F and Al to Cl, cc-pwCVnZ for the d block, and aug-cc-pwCVnZ less its highest diffuse shell for the heavier p block, with core potentials from Cu on. The d block's outer cores and the heavier p block's d shells are correlated, and other cores are frozen. On 14 small reactions of ours, the local approximation was 0.014 eV (0.6% of their mean size) from canonical CCSD(T) on average, and at most 0.04 eV (3%), and bound every complex a little too weakly.", "charges_and_bond_orders": "Charges, Wiberg's bond orders (both in intrinsic atomic orbitals) and frontier levels are ωB97M-V's in SMD. Atoms are numbered by their lines in that point's own structure, and angles are in degrees.", "free_energies": "A free energy adds to each method's energy the zero-point and thermal terms of a rigid rotor and harmonic oscillator, with Grimme's free-rotor entropy for soft modes, at 1 mol/L. Each state is the lowest arrangement that was found for it, with no symmetry number or entropy of conformers, so values are for one bond. Changes of conformer and of hydrogen bonds, the moves of protons away from an intermediate's centre or within the reactants' and products' complexes, and a metal's uptake of water are all taken to be fast.", "barriers_and_rates": "The barrier is the largest rise in free energy along the path, from the separate reactants, their complex, or any intermediate that is reached before that rise's top. B3LYP-D4, with estimated thermal terms, judges which minima off the path are so reached. But where such a minimum seemed deep enough to raise the barrier, and its way in lay within about 30 kJ/mol of that top, ωB97M-V at 25 °C settles it for all methods. Every method's barrier is along the path that is lowest by ωB97M-V, which needn't be its own lowest. Rates are Eyring's, with no tunnelling or recrossing. The continuum is that of pure water at 25 °C at every temperature, which is a rough stand-in for a hot or concentrated bath, and its own entropy is counted in the energy. Bringing molecules together costs a gas's entropy here, so a barrier from the separate reactants probably grows too fast with temperature, by roughly 15 kJ/mol in 100 K, and these rates give no reliable activation energy."}, "known_errors": "These calculations missed their check against measurements, in every method. On 31 measured rates of molecules in water, ωB97M-V's barriers are 13 kJ/mol (17%) off on average, which is over a hundredfold in rate. It orders 49 of 53 clearly different pairs of molecules' rates rightly, but its differences are about as far off as the measured ones are large. Against 19 etch rates of Si, Ge and their compounds, each taken as one site's barrier, it's 27 kJ/mol (30%) off, and orders only 16 of 21 clear pairs rightly, so it doesn't predict selectivities. Its 22 activation energies are 30 kJ/mol (51%) too low on average. No molecule tested an oxidation, fluoride's attack on Si, or any bond of Si or Ge but Si–O, and nothing tested HfO₂, ZrO₂, a low-k film or any III–V compound but AlN. For Si–O bonds, ωB97M-V's barriers are 13 kJ/mol (19%) too high on average for four methylsiloxanes with H₃O⁺ and OH⁻, but 30 (30%) too low against six etch rates of silica. In our own tests, three new searches in place of the one, with an earlier and less thorough way of following them up, moved 102 barriers by 4 kJ/mol (6%) on average, 13 of them by over 10, and by at most 26. Converging and vibrating the structures again in a triple-zeta basis on every atom moved 21 smaller cases' barriers by 1.2 kJ/mol (1.4%) on average, and by at most 4. The forces leave out the grid's response. Adding it, on a finer grid, moved 34 structures' free energies by 0.3 kJ/mol on average (0.4% of a typical barrier), and by at most 3.", "separate_reactants": {"about": "The zero of every level is the cluster alone at 1 mol/L, and the etchant together with its waters at 1 mol/L, each in the continuum. That leaves out the coming together of H₃PO₄ and H₃O⁺ from a dilute bath, whose free energy is +10 kJ/mol by ωB97M-V at 1 mol/L, from three waters round each. The etchant's waters are arranged as in a further search, for forms with fewer hydrogen bonds, whose softer vibrations lower the free energy. ", "cluster": {"centre": "Si2", "centre's_charge": 1.97, "centre's_neighbours": [{"atoms": "Si2–O5", "group": "OH, which leaves", "length_ang": 1.635, "bond_order": 0.75, "charge": -0.92, "hydrogen_bonds_accepted": 0}, {"atoms": "Si2–O1", "group": "OH", "length_ang": 1.635, "bond_order": 0.75, "charge": -0.92, "hydrogen_bonds_accepted": 0, "angle_from_the_leaving_atom": 114}, {"atoms": "Si2–O3", "group": "OH", "length_ang": 1.635, "bond_order": 0.75, "charge": -0.92, "hydrogen_bonds_accepted": 0, "angle_from_the_leaving_atom": 101}, {"atoms": "Si2–O4", "group": "OH", "length_ang": 1.635, "bond_order": 0.75, "charge": -0.92, "hydrogen_bonds_accepted": 0, "angle_from_the_leaving_atom": 114}], "highest_filled_eV": -11.397, "lowest_empty_eV": 0.559}, "etchant_with_its_waters": {"molecules": "H₄PO₄⁺ + 4 H₂O", "highest_filled_eV": -12.009, "imaginary_modes_counted_as_real_per_cm": ["22i"]}}, "mechanism": "associative: the centre takes a new group, and the bond breaks afterwards", "lowest_path_found": [{"point": "the reactants' complex", "molecules": "SiH₄O₄ + H₃PO₄ + H₃O⁺ + 3 H₂O", "free_energy_at_25_C_kJ_per_mol": {"ωB97M-V": 30.0, "PBE0-D3(BJ)": 19.3, "r²SCAN-D4": 21.1, "LC-ωPBE-D3(BJ)": 32.2, "ωB97M-V in C-PCM": 38.0}, "energy_without_thermal_terms_by_ωB97M-V_kJ_per_mol": -60.8, "centre": "Si2", "centre's_charge": 1.96, "centre's_neighbours": [{"atoms": "Si2–O5", "group": "OH, which leaves", "length_ang": 1.618, "bond_order": 0.79, "charge": -0.93, "hydrogen_bonds_accepted": 0}, {"atoms": "Si2–O1", "group": "OH", "length_ang": 1.632, "bond_order": 0.76, "charge": -0.91, "hydrogen_bonds_accepted": 0, "angle_from_the_leaving_atom": 110}, {"atoms": "Si2–O3", "group": "OH", "length_ang": 1.646, "bond_order": 0.71, "charge": -0.89, "hydrogen_bonds_accepted": 1, "angle_from_the_leaving_atom": 108}, {"atoms": "Si2–O4", "group": "OH", "length_ang": 1.64, "bond_order": 0.71, "charge": -0.88, "hydrogen_bonds_accepted": 1, "angle_from_the_leaving_atom": 113}]}, {"point": "saddle 1", "what": "Between the two ends of its descents, Si2–O10 forms.", "unstable_mode_per_cm": "146i", "that_mode_mostly_changes": ["Si2–O10"], "free_energy_at_25_C_kJ_per_mol": {"ωB97M-V": 54.6, "PBE0-D3(BJ)": 56.2, "r²SCAN-D4": 54.3, "LC-ωPBE-D3(BJ)": 58.4, "ωB97M-V in C-PCM": 53.9}, "energy_without_thermal_terms_by_ωB97M-V_kJ_per_mol": -11.9, "centre": "Si2", "centre's_charge": 1.93, "centre's_neighbours": [{"atoms": "Si2–O5", "group": "OH₂, which leaves", "length_ang": 1.73, "bond_order": 0.54, "charge": -0.73, "hydrogen_bonds_accepted": 0}, {"atoms": "Si2–O1", "group": "OH", "length_ang": 1.656, "bond_order": 0.7, "charge": -0.87, "hydrogen_bonds_accepted": 1, "angle_from_the_leaving_atom": 101}, {"atoms": "Si2–O3", "group": "OH", "length_ang": 1.618, "bond_order": 0.8, "charge": -0.92, "hydrogen_bonds_accepted": 0, "angle_from_the_leaving_atom": 96}, {"atoms": "Si2–O4", "group": "OH", "length_ang": 1.632, "bond_order": 0.77, "charge": -0.91, "hydrogen_bonds_accepted": 0, "angle_from_the_leaving_atom": 95}, {"atoms": "Si2–O10", "group": "O(P)", "length_ang": 2.327, "bond_order": 0.21, "charge": -1.02, "hydrogen_bonds_accepted": 0, "angle_from_the_leaving_atom": 175}], "other_imaginary_modes_counted_as_real_per_cm": ["39i"]}, {"point": "intermediate 1", "what": "an adduct", "molecules": "SiH₈PO₈⁺ + 4 H₂O", "free_energy_at_25_C_kJ_per_mol": {"ωB97M-V": 41.6, "PBE0-D3(BJ)": 43.2, "r²SCAN-D4": 42.4, "LC-ωPBE-D3(BJ)": 42.8, "ωB97M-V in C-PCM": 39.5}, "energy_without_thermal_terms_by_ωB97M-V_kJ_per_mol": -32.7, "note": "It's the same molecule as intermediate 3, but for its conformer and any protons away from the centre, with a like group named as the one that leaves. So no saddle need be crossed between them.", "centre": "Si2", "centre's_charge": 1.89, "centre's_neighbours": [{"atoms": "Si2–O5", "group": "OH₂, which leaves", "length_ang": 1.833, "bond_order": 0.44, "charge": -0.72, "hydrogen_bonds_accepted": 0}, {"atoms": "Si2–O1", "group": "OH", "length_ang": 1.68, "bond_order": 0.67, "charge": -0.87, "hydrogen_bonds_accepted": 1, "angle_from_the_leaving_atom": 93}, {"atoms": "Si2–O3", "group": "OH", "length_ang": 1.644, "bond_order": 0.75, "charge": -0.93, "hydrogen_bonds_accepted": 0, "angle_from_the_leaving_atom": 88}, {"atoms": "Si2–O4", "group": "OH", "length_ang": 1.653, "bond_order": 0.73, "charge": -0.92, "hydrogen_bonds_accepted": 0, "angle_from_the_leaving_atom": 87}, {"atoms": "Si2–O10", "group": "O(P)", "length_ang": 1.844, "bond_order": 0.45, "charge": -0.97, "hydrogen_bonds_accepted": 0, "angle_from_the_leaving_atom": 178}], "imaginary_modes_counted_as_real_per_cm": ["12i"]}, {"point": "saddle 2", "what": "Between the two ends of its descents, Si2–O5 breaks.", "unstable_mode_per_cm": "99i", "that_mode_mostly_changes": ["Si2–O5"], "free_energy_at_25_C_kJ_per_mol": {"ωB97M-V": 62.0, "PBE0-D3(BJ)": 59.7, "r²SCAN-D4": 57.7, "LC-ωPBE-D3(BJ)": 66.7, "ωB97M-V in C-PCM": 70.7}, "energy_without_thermal_terms_by_ωB97M-V_kJ_per_mol": -35.6, "centre": "Si2", "centre's_charge": 1.92, "centre's_neighbours": [{"atoms": "Si2–O5", "group": "OH₂, which leaves", "length_ang": 2.221, "bond_order": 0.25, "charge": -0.74, "hydrogen_bonds_accepted": 0}, {"atoms": "Si2–O1", "group": "OH", "length_ang": 1.698, "bond_order": 0.61, "charge": -0.85, "hydrogen_bonds_accepted": 1, "angle_from_the_leaving_atom": 179}, {"atoms": "Si2–O3", "group": "OH", "length_ang": 1.637, "bond_order": 0.77, "charge": -0.9, "hydrogen_bonds_accepted": 0, "angle_from_the_leaving_atom": 83}, {"atoms": "Si2–O4", "group": "OH", "length_ang": 1.638, "bond_order": 0.76, "charge": -0.9, "hydrogen_bonds_accepted": 0, "angle_from_the_leaving_atom": 83}, {"atoms": "Si2–O10", "group": "O(P)", "length_ang": 1.668, "bond_order": 0.62, "charge": -0.97, "hydrogen_bonds_accepted": 0, "angle_from_the_leaving_atom": 84}]}, {"point": "the products' complex", "molecules": "SiH₅PO₇ + H₃O⁺ + 4 H₂O", "free_energy_at_25_C_kJ_per_mol": {"ωB97M-V": 29.1, "PBE0-D3(BJ)": 19.7, "r²SCAN-D4": 21.2, "LC-ωPBE-D3(BJ)": 31.1, "ωB97M-V in C-PCM": 32.1}, "energy_without_thermal_terms_by_ωB97M-V_kJ_per_mol": -61.7, "centre": "Si2", "centre's_charge": 1.97, "centre's_neighbours": [{"atoms": "Si2–O5", "group": "OH₃, which leaves", "length_ang": 4.164, "bond_order": 0, "charge": -0.6, "hydrogen_bonds_accepted": 0}, {"atoms": "Si2–O1", "group": "OH", "length_ang": 1.634, "bond_order": 0.74, "charge": -0.88, "hydrogen_bonds_accepted": 1}, {"atoms": "Si2–O3", "group": "OH", "length_ang": 1.615, "bond_order": 0.78, "charge": -0.91, "hydrogen_bonds_accepted": 1}, {"atoms": "Si2–O4", "group": "OH", "length_ang": 1.624, "bond_order": 0.78, "charge": -0.9, "hydrogen_bonds_accepted": 0}, {"atoms": "Si2–O9", "group": "O(P)", "length_ang": 1.65, "bond_order": 0.65, "charge": -0.97, "hydrogen_bonds_accepted": 0}]}], "barrier": {"at_25_C_kJ_per_mol": {"ωB97M-V": 62.0, "PBE0-D3(BJ)": 59.7, "r²SCAN-D4": 57.7, "LC-ωPBE-D3(BJ)": 66.7, "ωB97M-V in C-PCM": 70.7}, "range_over_the_methods_kJ_per_mol": 13.0, "that_range_as_percent_of_ωB97M-V's_barrier": 21, "by_ωB97M-V_it_runs": "from the separate reactants to saddle 2", "its_parts_by_ωB97M-V_kJ_per_mol": {"energy_in_a_vacuum": -32.3, "the_continuum": -3.3, "zero_point_energy": 28.2, "thermal_enthalpy": -10.6, "minus_T_times_entropy": 80.0}, "the_same_rise_by_the_structures'_B3LYP-D4_kJ_per_mol": 46.9}, "rates": [{"celsius": 25, "barrier_by_ωB97M-V_kJ_per_mol": 62.0, "log10_of_the_rate_per_second_with_1_mol_per_L_of_etchant_with_its_parts_together": {"ωB97M-V": 1.9, "PBE0-D3(BJ)": 2.3, "r²SCAN-D4": 2.7, "LC-ωPBE-D3(BJ)": 1.1, "ωB97M-V in C-PCM": 0.4}}, {"celsius": 80, "barrier_by_ωB97M-V_kJ_per_mol": 75.7, "log10_of_the_rate_per_second_with_1_mol_per_L_of_etchant_with_its_parts_together": {"ωB97M-V": 1.7, "PBE0-D3(BJ)": 2.0, "r²SCAN-D4": 2.3, "LC-ωPBE-D3(BJ)": 1.0, "ωB97M-V in C-PCM": 0.4}}, {"celsius": 160, "barrier_by_ωB97M-V_kJ_per_mol": 95.5, "log10_of_the_rate_per_second_with_1_mol_per_L_of_etchant_with_its_parts_together": {"ωB97M-V": 1.4, "PBE0-D3(BJ)": 1.7, "r²SCAN-D4": 2.0, "LC-ωPBE-D3(BJ)": 0.9, "ωB97M-V in C-PCM": 0.4}}], "another_path": {"mechanism": "associative: the centre takes a new group, and the bond breaks afterwards", "points": ["the reactants' complex", {"point": "saddle 3", "what": "Between the two ends of its descents, Si2–O8 forms.", "unstable_mode_per_cm": "155i", "that_mode_mostly_changes": ["Si2–O8"], "free_energy_at_25_C_kJ_per_mol": {"ωB97M-V": 67.8, "PBE0-D3(BJ)": 68.8, "r²SCAN-D4": 65.1, "LC-ωPBE-D3(BJ)": 75.5, "ωB97M-V in C-PCM": 69.8}, "energy_without_thermal_terms_by_ωB97M-V_kJ_per_mol": -27.6, "centre": "Si2", "centre's_charge": 1.92, "centre's_neighbours": [{"atoms": "Si2–O5", "group": "OH, which leaves", "length_ang": 1.659, "bond_order": 0.7, "charge": -0.87, "hydrogen_bonds_accepted": 1}, {"atoms": "Si2–O1", "group": "OH", "length_ang": 1.672, "bond_order": 0.7, "charge": -0.93, "hydrogen_bonds_accepted": 0, "angle_from_the_leaving_atom": 103}, {"atoms": "Si2–O3", "group": "OH", "length_ang": 1.66, "bond_order": 0.7, "charge": -0.87, "hydrogen_bonds_accepted": 1, "angle_from_the_leaving_atom": 117}, {"atoms": "Si2–O4", "group": "OH", "length_ang": 1.656, "bond_order": 0.71, "charge": -0.87, "hydrogen_bonds_accepted": 1, "angle_from_the_leaving_atom": 114}, {"atoms": "Si2–O8", "group": "O(P)", "length_ang": 2.297, "bond_order": 0.21, "charge": -1.01, "hydrogen_bonds_accepted": 0, "angle_from_the_leaving_atom": 80}]}, {"point": "intermediate 2", "what": "an adduct", "molecules": "SiH₇PO₈ + H₃O⁺ + 3 H₂O", "free_energy_at_25_C_kJ_per_mol": {"ωB97M-V": 61.8, "PBE0-D3(BJ)": 58.3, "r²SCAN-D4": 54.9, "LC-ωPBE-D3(BJ)": 64.4, "ωB97M-V in C-PCM": 64.5}, "energy_without_thermal_terms_by_ωB97M-V_kJ_per_mol": -36.1, "centre": "Si2", "centre's_charge": 1.88, "centre's_neighbours": [{"atoms": "Si2–O5", "group": "OH, which leaves", "length_ang": 1.683, "bond_order": 0.68, "charge": -0.88, "hydrogen_bonds_accepted": 1}, {"atoms": "Si2–O1", "group": "OH", "length_ang": 1.715, "bond_order": 0.64, "charge": -0.95, "hydrogen_bonds_accepted": 0, "angle_from_the_leaving_atom": 97}, {"atoms": "Si2–O3", "group": "OH", "length_ang": 1.683, "bond_order": 0.68, "charge": -0.87, "hydrogen_bonds_accepted": 1, "angle_from_the_leaving_atom": 122}, {"atoms": "Si2–O4", "group": "OH", "length_ang": 1.699, "bond_order": 0.64, "charge": -0.85, "hydrogen_bonds_accepted": 1, "angle_from_the_leaving_atom": 115}, {"atoms": "Si2–O8", "group": "O(P)", "length_ang": 1.863, "bond_order": 0.42, "charge": -0.97, "hydrogen_bonds_accepted": 0, "angle_from_the_leaving_atom": 84}], "imaginary_modes_counted_as_real_per_cm": ["14i"]}, {"point": "saddle 4", "what": "Between the two ends of its descents, H21 moves from O9 to O3.", "unstable_mode_per_cm": "574i", "that_mode_mostly_changes": ["O9–H21", "O3–H21"], "free_energy_at_25_C_kJ_per_mol": {"ωB97M-V": 70.9, "PBE0-D3(BJ)": 63.5, "r²SCAN-D4": 59.5, "LC-ωPBE-D3(BJ)": 69.8, "ωB97M-V in C-PCM": 76.0}, "energy_without_thermal_terms_by_ωB97M-V_kJ_per_mol": -22.1, "centre": "Si2", "centre's_charge": 1.9, "centre's_neighbours": [{"atoms": "Si2–O5", "group": "OH, which leaves", "length_ang": 1.678, "bond_order": 0.68, "charge": -0.87, "hydrogen_bonds_accepted": 1}, {"atoms": "Si2–O1", "group": "OH", "length_ang": 1.711, "bond_order": 0.65, "charge": -0.95, "hydrogen_bonds_accepted": 0, "angle_from_the_leaving_atom": 97}, {"atoms": "Si2–O3", "group": "OH₂", "length_ang": 1.75, "bond_order": 0.55, "charge": -0.74, "hydrogen_bonds_accepted": 0, "angle_from_the_leaving_atom": 117}, {"atoms": "Si2–O4", "group": "OH", "length_ang": 1.672, "bond_order": 0.69, "charge": -0.87, "hydrogen_bonds_accepted": 1, "angle_from_the_leaving_atom": 121}, {"atoms": "Si2–O8", "group": "O(P)", "length_ang": 1.815, "bond_order": 0.47, "charge": -0.98, "hydrogen_bonds_accepted": 0, "angle_from_the_leaving_atom": 88}], "other_changing_bonds": [{"atoms": "O3–H21", "length_ang": 1.152, "bond_order": 0.46}, {"atoms": "O9–H21", "length_ang": 1.276, "bond_order": 0.35}]}, {"point": "intermediate 3", "what": "an adduct", "molecules": "SiH₈PO₈⁺ + 4 H₂O", "free_energy_at_25_C_kJ_per_mol": {"ωB97M-V": 45.7, "PBE0-D3(BJ)": 44.4, "r²SCAN-D4": 42.4, "LC-ωPBE-D3(BJ)": 47.6, "ωB97M-V in C-PCM": 45.2}, "energy_without_thermal_terms_by_ωB97M-V_kJ_per_mol": -40.2, "note": "It's the same molecule as intermediate 1, but for its conformer and any protons away from the centre, with a like group named as the one that leaves. So no saddle need be crossed between them.", "centre": "Si2", "centre's_charge": 1.9, "centre's_neighbours": [{"atoms": "Si2–O5", "group": "OH, which leaves", "length_ang": 1.641, "bond_order": 0.76, "charge": -0.93, "hydrogen_bonds_accepted": 0}, {"atoms": "Si2–O1", "group": "OH", "length_ang": 1.665, "bond_order": 0.7, "charge": -0.87, "hydrogen_bonds_accepted": 1, "angle_from_the_leaving_atom": 120}, {"atoms": "Si2–O3", "group": "OH", "length_ang": 1.663, "bond_order": 0.7, "charge": -0.87, "hydrogen_bonds_accepted": 1, "angle_from_the_leaving_atom": 121}, {"atoms": "Si2–O4", "group": "OH₂", "length_ang": 1.952, "bond_order": 0.37, "charge": -0.7, "hydrogen_bonds_accepted": 0, "angle_from_the_leaving_atom": 84}, {"atoms": "Si2–O10", "group": "O(P)", "length_ang": 1.745, "bond_order": 0.51, "charge": -0.96, "hydrogen_bonds_accepted": 0, "angle_from_the_leaving_atom": 96}]}, "intermediate 1", "saddle 2", "the products' complex"], "barrier_at_25_C_kJ_per_mol": {"ωB97M-V": 70.9, "PBE0-D3(BJ)": 68.8, "r²SCAN-D4": 65.1, "LC-ωPBE-D3(BJ)": 75.5, "ωB97M-V in C-PCM": 76.0}}, "net_reaction": {"about": "That bond's reaction with the neutral reagent, between separate molecules in the continuum with no explicit water, each at 1 mol/L but for water, which is pure. Against eight measured equilibria, ωB97M-V's net reactions are 28 kJ/mol (109%) too favourable for the four in which HF replaces a borate's OH, and 6 (47%) off on average for the rest.", "smiles": "O=P(O)(O)O + O[Si](O)(O)O >> O + O=P(O)(O)O[Si](O)(O)O", "free_energy_at_25_C_kJ_per_mol": {"ωB97M-V": 7.4, "PBE0-D3(BJ)": 7.0, "r²SCAN-D4": 8.4, "LC-ωPBE-D3(BJ)": 5.6, "CCSD(T)": 5.8, "ωB97M-V in C-PCM": 5.6}, "energy_without_thermal_terms_by_ωB97M-V_kJ_per_mol": -11.2}, "other_saddles_or_held_points": {"about": "These are the structures' own B3LYP-D4 energies, with no thermal terms, above the reactants' complex. None is on the paths above.", "list": [{"between": ["intermediate 2", "intermediate 1"], "is_a_saddle": true, "energy_kJ_per_mol": 51.0, "changing_bonds_ang": ["O–H 1.22", "O–H 1.20"]}, {"between": ["the reactants' complex", "intermediate 3"], "is_a_saddle": true, "energy_kJ_per_mol": 67.7, "changing_bonds_ang": ["Si–O 2.33", "O–H 1.05", "O–H 1.04", "O–H 1.48", "O–H 1.46"]}]}, "starts_in_the_search": 9982, "series": ["Si–OH, with OH or OSiH₃ on the centre, in which what changes is the number of OSiH₃ groups on the centre", "Si–OH, with OH or F on the centre, in which what changes is the number of F groups on the centre", "Si(OH)₃ bound to a precursor's leftover group, in which what changes is the group that leaves", "Si–OH, with OH or CH₃ on the centre, in which what changes is the number of CH₃ groups on the centre", "Si(OH)₃–OH with each etchant"], "structures_ang": {"the separate cluster": ["O -0.570 -1.533 0.011", "Si 0.000 -0.001 0.001", "O -1.111 1.107 -0.460", "O 1.263 -0.134 -1.029", "O 0.416 0.558 1.480", "H -1.345 -1.737 0.555", "H -1.536 1.007 -1.324", "H 1.793 0.654 -1.218", "H 1.091 0.079 1.984"], "the reactants' complex": ["O -1.829 -2.325 -2.429", "Si -1.237 -1.654 -1.065", "O -0.696 -2.795 -0.009", "O 0.066 -0.756 -1.496", "O -2.386 -0.788 -0.324", "O 3.418 0.350 1.856", "P 2.075 0.628 1.071", "O 0.857 0.305 1.999", "O 2.185 -0.476 -0.026", "O 1.971 2.032 0.578", "O -1.592 1.329 1.161", "O 0.253 -2.090 2.483", "O -0.291 1.588 -2.779", "O -0.216 2.809 -0.459", "H -2.663 -2.819 -2.399", "H -0.146 -3.520 -0.347", "H -0.065 0.070 -2.032", "H -2.143 -0.023 0.257", "H 3.634 1.001 2.547", "H 0.665 -0.698 2.222", "H 1.367 -0.592 -0.614", "H -0.879 2.315 0.134", "H -0.806 1.001 1.655", "H -2.192 1.718 1.816", "H 1.018 -2.648 2.698", "H -0.087 -2.426 1.620", "H -1.123 1.674 -3.275", "H 0.411 1.850 -3.398", "H -0.269 2.394 -1.379", "H 0.703 2.547 -0.068"], "saddle 1": ["O 1.214 -0.123 -0.357", "Si -0.218 -0.892 -0.043", "O -1.439 -0.609 -1.066", "O -0.462 -1.345 1.506", "O 0.136 -2.484 -0.620", "O 1.194 2.479 -0.013", "P -0.233 2.551 0.658", "O -0.094 3.458 1.913", "O -1.175 3.409 -0.250", "O -0.751 1.168 0.898", "O 1.710 2.842 3.644", "O -0.185 -3.245 -3.011", "O -2.521 1.821 -1.825", "O 1.504 -4.198 0.641", "H 1.857 -0.589 -0.914", "H -1.796 0.294 -1.226", "H -0.625 -0.611 2.119", "H 0.699 -3.170 -0.087", "H 1.403 1.529 -0.248", "H 0.629 3.197 2.587", "H -1.712 2.858 -0.905", "H 1.041 -4.512 1.436", "H 2.606 2.975 3.291", "H 1.672 1.900 3.876", "H -1.128 -3.289 -3.243", "H 0.201 -2.620 -3.647", "H -3.484 1.866 -1.697", "H -2.383 1.945 -2.779", "H 2.343 -3.831 0.966", "H -0.002 -2.774 -1.603"], "intermediate 1": ["O 1.162 -0.203 -0.322", "Si -0.395 -0.687 0.086", "O -1.564 -0.589 -1.065", "O -0.671 -1.287 1.602", "O -0.093 -2.414 -0.450", "O 1.178 2.364 -0.246", "P -0.190 2.437 0.512", "O 0.003 3.199 1.839", "O -1.194 3.318 -0.271", "O -0.713 1.023 0.700", "O 1.796 2.348 3.426", "O 0.163 -2.963 -2.986", "O -2.676 1.900 -1.821", "O 1.596 -3.894 0.873", "H 1.732 -0.836 -0.782", "H -1.964 0.286 -1.247", "H -0.831 -0.616 2.281", "H 0.560 -2.983 0.070", "H 1.419 1.396 -0.408", "H 0.745 2.853 2.472", "H -1.793 2.814 -0.928", "H 1.199 -4.255 1.682", "H 2.670 2.719 3.221", "H 1.903 1.386 3.332", "H -0.690 -3.184 -3.396", "H 0.487 -2.199 -3.491", "H -3.628 2.007 -1.654", "H -2.561 2.050 -2.774", "H 2.357 -3.376 1.182", "H -0.006 -2.616 -1.436"], "saddle 2": ["O 2.436 -1.509 1.199", "Si 1.359 -1.226 -0.083", "O 0.751 -2.742 -0.191", "O 2.442 -0.633 -1.159", "O -0.081 -0.839 -1.729", "O 0.833 2.240 0.011", "P 0.313 1.361 1.194", "O 1.094 1.652 2.431", "O -1.202 1.633 1.437", "O 0.412 -0.137 0.753", "O 2.594 -0.145 3.303", "O -2.763 1.257 -0.590", "O -2.625 -1.442 -0.904", "O -0.586 1.851 -2.118", "H 3.168 -2.124 1.039", "H 0.173 -2.957 -0.937", "H 2.138 -0.455 -2.060", "H -0.157 0.105 -2.001", "H 0.321 2.161 -0.864", "H 1.964 0.646 3.025", "H -1.841 1.492 0.653", "H 2.187 -0.610 4.057", "H 2.569 -0.781 2.476", "H -1.003 -1.090 -1.474", "H -3.658 1.626 -0.531", "H -2.862 0.279 -0.711", "H -2.656 -1.946 -0.075", "H -3.214 -1.915 -1.515", "H -1.502 1.802 -1.754", "H -0.605 2.446 -2.883"], "the products' complex": ["O -1.242 -2.426 0.818", "Si 0.158 -1.868 0.188", "O -0.090 -1.270 -1.292", "O 1.346 -2.971 0.097", "O -1.983 1.620 0.958", "O 0.396 1.726 1.936", "P 1.336 0.637 1.558", "O 2.270 0.923 0.356", "O 0.538 -0.684 1.272", "O 2.392 0.277 2.671", "O -1.321 1.174 -1.499", "O 1.289 1.977 -1.744", "O -3.055 -0.543 1.793", "O 1.899 -0.529 -2.811", "H -1.685 -3.189 0.415", "H 0.686 -1.055 -1.902", "H 1.691 -3.397 0.897", "H -2.425 0.759 1.320", "H -1.063 1.693 1.394", "H 1.864 1.396 -0.465", "H 2.021 0.072 3.549", "H -1.029 0.230 -1.515", "H -1.799 1.469 -0.033", "H -1.988 1.272 -2.197", "H 0.306 1.876 -1.720", "H 1.476 2.915 -1.905", "H -3.102 -0.590 2.761", "H -2.456 -1.275 1.520", "H 1.748 -0.657 -3.761", "H 1.823 0.437 -2.659"], "saddle 3": ["O -2.633 -1.593 2.672", "Si -1.378 -1.106 1.681", "O -0.131 -1.564 2.676", "O -1.625 -1.978 0.296", "O -1.644 0.524 1.513", "O 1.897 1.502 0.813", "P 1.795 -0.065 0.735", "O 0.424 -0.528 0.379", "O 2.269 -0.646 2.114", "O 2.924 -0.524 -0.247", "O -1.236 -1.023 -2.236", "O 2.526 0.648 -2.591", "O -0.430 2.337 -0.032", "O -0.069 1.206 -2.346", "H -3.541 -1.463 2.364", "H -0.406 -1.923 3.535", "H -2.376 -2.592 0.336", "H -2.374 0.867 2.053", "H 1.047 1.967 0.534", "H -1.367 -1.350 -1.310", "H 1.475 -1.067 2.558", "H -2.120 -0.992 -2.633", "H -0.565 0.284 -2.289", "H 2.858 -0.103 -1.158", "H 2.689 0.079 -3.363", "H 3.078 1.436 -2.731", "H -0.802 3.229 0.055", "H -0.977 1.723 0.530", "H -0.222 1.694 -1.468", "H 0.914 1.022 -2.439"], "intermediate 2": ["O -1.715 -2.152 2.551", "Si -0.852 -0.972 1.654", "O -0.036 -0.453 3.032", "O -0.121 -2.058 0.571", "O -2.185 -0.146 1.043", "O 1.481 2.354 0.148", "P 1.480 0.988 0.854", "O 0.125 0.326 0.743", "O 1.859 1.185 2.358", "O 2.636 0.113 0.272", "O -1.801 0.563 -1.552", "O -0.390 2.889 -1.388", "O 2.328 -0.310 -2.319", "O -0.066 -1.325 -1.886", "H -2.344 -2.699 2.061", "H -0.244 -0.943 3.842", "H -0.346 -2.990 0.715", "H -3.040 -0.507 1.320", "H 0.659 2.596 -0.492", "H -2.068 0.351 -0.618", "H 1.238 0.612 2.908", "H -2.610 0.536 -2.087", "H -0.750 -0.565 -1.876", "H 2.594 -0.041 -0.721", "H -0.968 3.583 -1.033", "H -0.960 2.081 -1.477", "H 2.339 0.505 -2.850", "H 2.953 -0.916 -2.752", "H 0.837 -0.934 -2.103", "H -0.033 -1.670 -0.917"], "saddle 4": ["O -2.474 -1.607 2.408", "Si -1.167 -1.000 1.485", "O -0.010 -1.484 2.707", "O -1.526 -1.999 0.193", "O -1.640 0.610 1.493", "O 1.877 1.462 0.721", "P 1.740 -0.095 0.809", "O 0.285 -0.487 0.526", "O 2.163 -0.634 2.163", "O 2.690 -0.693 -0.278", "O -1.259 -1.036 -2.322", "O 2.449 0.574 -2.582", "O -0.424 2.382 -0.061", "O -0.124 1.204 -2.365", "H -2.609 -1.230 3.288", "H -0.301 -1.860 3.553", "H -2.335 -2.519 0.317", "H -2.498 0.782 1.908", "H 1.030 1.945 0.445", "H -1.369 -1.401 -1.405", "H 1.087 -1.147 2.621", "H -2.151 -1.000 -2.702", "H -0.621 0.280 -2.322", "H 2.652 -0.240 -1.176", "H 2.618 0.033 -3.372", "H 3.050 1.336 -2.656", "H -0.724 3.300 0.020", "H -0.996 1.816 0.531", "H -0.271 1.697 -1.491", "H 0.858 1.011 -2.455"], "intermediate 3": ["O 0.643 -1.666 0.645", "Si 0.186 -0.086 0.901", "O 1.367 1.019 1.287", "O 0.012 -0.447 2.811", "O -1.404 0.306 0.994", "O -0.855 0.533 -2.988", "P 0.523 0.578 -2.267", "O 1.125 1.986 -2.472", "O 1.440 -0.457 -2.956", "O 0.357 0.270 -0.799", "O 1.461 -2.668 -1.750", "O 2.484 2.751 -0.495", "O -2.108 -1.739 3.570", "O -2.733 1.196 -1.327", "H 0.649 -2.265 1.406", "H 1.511 1.213 2.224", "H 0.768 -0.828 3.289", "H -0.823 -0.939 3.120", "H -1.638 0.832 -2.413", "H 1.737 2.328 -1.691", "H -1.842 0.605 0.168", "H 1.442 -1.410 -2.517", "H 1.144 -2.391 -0.852", "H 0.793 -3.288 -2.084", "H 3.430 2.554 -0.585", "H 2.149 2.139 0.210", "H -2.469 -1.412 4.411", "H -2.824 -1.611 2.926", "H -2.940 2.145 -1.292", "H -3.585 0.752 -1.474"]}, "run_times": ["search by a learned potential (OrbMol-v2) plus a model of solvation (30 atoms): 793 s on 32 vCPUs (Intel Xeon).", "convergence of saddles, with the descents to their ends, by B3LYP-D4 in C-PCM water, in PySCF, 6 runs (30 atoms): 450 to 1,235 s each on 16 vCPUs (AMD EPYC, Intel Xeon).", "relaxation of the lowest candidates by B3LYP-D4 in C-PCM water, in PySCF, 8 runs (30 atoms): 94 to 691 s each on 16 vCPUs (AMD EPYC, Intel Xeon).", "vibrations by B3LYP-D4 in C-PCM water, in PySCF, 11 runs (30 atoms): 621 to 1,008 s each on 32 vCPUs (AMD EPYC, Intel Xeon).", "def2-TZVPD single points in PySCF, in four functionals in SMD water, and in ωB97M-V also in C-PCM and a vacuum, 14 runs (30 atoms): 691 to 1,269 s each on 8 vCPUs (AMD EPYC, Intel Xeon).", "search by a learned potential (OrbMol-v2) plus a model of solvation, 3 runs (3 to 9 atoms): 10 to 208 s each on 4 vCPUs (AMD EPYC).", "relaxation of the lowest candidates by B3LYP-D4 in C-PCM water, in PySCF, 3 runs (3 to 9 atoms): 17 to 66 s each on 4 vCPUs (AMD EPYC).", "vibrations by B3LYP-D4 in C-PCM water, in PySCF, 3 runs (3 to 9 atoms): 7 to 79 s each on 4 vCPUs (AMD EPYC).", "search by a learned potential (OrbMol-v2) plus a model of solvation, 3 runs (14 to 21 atoms): 189 to 1,065 s each on 16 vCPUs (AMD EPYC, Intel Xeon).", "relaxation of the lowest candidates by B3LYP-D4 in C-PCM water, in PySCF, 3 runs (14 to 21 atoms): 169 to 338 s each on 8 vCPUs (AMD EPYC, Intel Xeon).", "vibrations by B3LYP-D4 in C-PCM water, in PySCF, 3 runs (14 to 21 atoms): 196 to 357 s each on 16 vCPUs (AMD EPYC, Intel Xeon).", "def2-TZVPD single points in PySCF, in four functionals in SMD water, and in ωB97M-V also in C-PCM and a vacuum, 6 runs (3 to 21 atoms): 18 to 501 s each on 4 vCPUs (AMD EPYC, Intel Xeon)."]}